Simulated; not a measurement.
{"formula": "Sc2Se3", "space_group": "Immm", "property": "Bader charges", "method": {"name": "r²SCAN, with Bader's analysis of the density", "program": "our DFT code", "known_error": "In our tests on over 100 crystals, our DFT code's and VASP's mean charges of an element differed by 0.01 e in the median, and by about 0.3 e at most, in perchlorates, where our DFT code's match a calculation with all the electrons."}, "notes": ["A Bader charge is not an oxidation state: in a salt it's usually smaller, and in an alloy it also counts how the atoms share the space.", "Our own script averages the atoms' charges, and gives any maximum of the density on a bond between two like atoms of a non-metal or metalloid to those atoms."], "caution": "The crystal's structure or ground state is in some doubt; see the notes after the results.", "structure": {"cell": {"a": 3.825, "b": 5.39, "c": 11.889}, "sites": [["Sc", "4i", 0, 0, 0.161], ["Se", "2b", 0, 0.5, 0.5], ["Se", "4j", 0.5, 0, 0.3193]], "relaxed_in": "r²SCAN", "starting_structure": "a calculated one from the Materials Project"}, "values": {"mean_charges_e": {"Sc": 1.81, "Se": -1.2}, "mean_basin_volumes_Å3": {"Sc": 10.7, "Se": 33.7}}, "ground_state": {"method": "r²SCAN", "program": "our DFT code", "energy_above_hull_meV_per_atom": 27, "magnetic_order": "none"}, "notes_on_the_results": {"notes": ["The remaining notes are on the crystal's structure and ground state.", "The crystal lies 27 meV per atom above another structure of this formula, one from the Materials Project in space group Fddd.", "At its size, the gap in r²SCAN is typically 20 to 40% too narrow, by our tests, and can be under half the real one."]}, "run_times": {"this_property": ["Our DFT code, r²SCAN single point with Bader charges (5 atoms, 320 k-points): 10 s on 4 vCPUs (AMD EPYC)."]}}